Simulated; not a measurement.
{"series": "In in place of Si at the dislocations of 3C-SiC", "what_changes": "the dislocation", "about": "These values are gathered from the members' own records, and the series may have further members that aren't given here. A pair of members is compared in the methods that have both. The methods disagree on it if two put it in opposite orders, each by more than any stated margin, and it's otherwise too close to tell if one is within that margin. Signs are counted likewise. A percentage is null where the mean size is within the margin. Agreement between methods doesn't show that they're right.", "quantities": [{"quantity": "the binding energy at the best place found, with the Fermi level at mid-gap unless a note says otherwise, in eV (positive for attraction)", "methods_and_checks": ["Plane-wave PAW DFT, on periodic arrays of dislocations 1 to 4 nm apart. r²SCAN relaxed the structures, and the other methods are single points. This kind of calculation missed its small check against measurements. In Si, r²SCAN binds neutral O 44% and neutral B 90% more strongly than measured, and neutral Au 53% more weakly, though measurements average over sites. A weaker check of sites, mostly against images of nitride alloys, passed with 9 of 10: in eight cases in GaN, AlN and diamond (four from one experiment) r²SCAN puts the solute on the observed side of the core, as its size alone would, and in GaN it picks the dislocation that gathers more Al, but not the one that gathers more Mg. Binding energies in other hosts, and the charge levels, are unchecked."], "members": [{"member": "90° Shockley partial (C core; double period)", "note": "Its charge is −1 at the core and −1 in the perfect crystal.", "r²SCAN": 1.19, "HSE06": 1.17, "dielectric-dependent r²SCAN hybrid": 1.22}, {"member": "90° Shockley partial (Si core; double period)", "note": "Its charge is +1 at the core and −1 in the perfect crystal.", "r²SCAN": 1.09, "HSE06": 1.31, "dielectric-dependent r²SCAN hybrid": 1.18}, {"member": "30° Shockley partial (C core)", "note": "Its charge is −1 at the core and −1 in the perfect crystal.", "r²SCAN": 0.95, "HSE06": 0.94, "dielectric-dependent r²SCAN hybrid": 0.97}, {"member": "30° Shockley partial (Si core)", "note": "Its charge is +1 at the core and −1 in the perfect crystal. Its record lists doubts.", "r²SCAN": 0.93, "HSE06": 1.18, "dielectric-dependent r²SCAN hybrid": 1.05}, {"member": "Lomer edge dislocation (C core)", "note": "Its charge is −1 at the core and −1 in the perfect crystal. Its record lists doubts.", "r²SCAN": 2.61, "HSE06": 2.59, "dielectric-dependent r²SCAN hybrid": 2.66}, {"member": "Lomer edge dislocation (Si core)", "note": "Its charge is −1 at the core and −1 in the perfect crystal. Its record lists doubts.", "r²SCAN": 1.75, "HSE06": 1.74, "dielectric-dependent r²SCAN hybrid": 1.77}, {"member": "perfect screw dislocation (glide set)", "note": "Its charge is 0 at the core and −1 in the perfect crystal.", "r²SCAN": 1.21, "HSE06": 1.21, "dielectric-dependent r²SCAN hybrid": 1.21}], "agreement": {"margin": 0.03, "all methods": {"on_each_member's_sign": {"agree": 7, "disagree": 0}, "on_each_pair's_order": {"agree": 15, "disagree": 2, "too_close_to_tell": 4}}, "HSE06 against r²SCAN": {"on_each_member's_sign": {"agree": 7, "disagree": 0}, "on_each_pair's_order": {"agree": 15, "disagree": 2, "too_close_to_tell": 4}, "mean_difference": 0.0586, "mean_absolute_difference_as_percent_of_the_mean_size": 5.4, "mean_absolute_difference_in_changes_between_members_as_percent_of_their_mean_size": 19.2}, "dielectric-dependent r²SCAN hybrid against r²SCAN": {"on_each_member's_sign": {"agree": 7, "disagree": 0}, "on_each_pair's_order": {"agree": 18, "disagree": 0, "too_close_to_tell": 3}, "mean_difference": 0.0471, "mean_absolute_difference_as_percent_of_the_mean_size": 3.4, "mean_absolute_difference_in_changes_between_members_as_percent_of_their_mean_size": 7.8}}}]}